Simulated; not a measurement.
{"formula": "Ag3Au4Zn4", "space_group": "P-1", "property": "orbital make-up of the electronic states", "method": {"name": "r²SCAN, with Löwdin's projections of the states", "program": "our DFT code", "known_error": "In our tests on 61 crystals, our DFT code and VASP agreed within 0.05 eV on a centre and 1 point on a share nine times in ten, but another choice of orbitals often changes a share by 10 to 60% of itself, and typically moves a centre by 0.1 eV, or by 0.3 for an early metal's d and 0.7 for a metal's p."}, "notes": ["Our DFT code projects the states on free atoms' orbitals, made orthogonal by Löwdin's method, and our own script averages over energy, so counts and shares are approximate.", "A shell's centre is the mean energy of the middle 80% of its filled states, over all its element's atoms, and its marks are the means around their 10% and 90% points. Its count includes its share of the bonds, so a formally empty shell has one too.", "In our tests against measurement (in arXiv:1505.05245 and arXiv:2007.11150), r²SCAN put the d states of Zn and Cd 1.6 to 3.2 eV too high.", "Energies are from the Fermi level, and states are counted down to −12 eV, or −17 for Zn 3d. A shell may have gaps between its marks, so its centre is a mean and needn't be a level. Weight in a distant band can pull a mark far out, and the centre too.", "Densities of states are of both spins, and are converged to about 5%, except beside narrow peaks and in dips. Those at the Fermi level are averaged over about 0.1 eV, so beside a steep edge they take in its tail.", "These states are calculated without spin–orbit coupling, which would split Au 5d."], "caution": "Some of these results are doubtful; see the notes after them.", "structure": {"cell": {"a": 5.046, "b": 5.034, "c": 7.245, "alpha": 78.64, "beta": 86.55, "gamma": 84.39}, "sites": [["Ag", "1a", 0, 0, 0], ["Ag", "2i", 0.0662, 0.4276, 0.2], ["Au", "2i", 0.2153, 0.8623, 0.4166], ["Au", "2i", 0.4568, 0.2902, 0.8901], ["Zn", "2i", 0.2663, 0.3341, 0.5505], ["Zn", "2i", 0.4044, 0.8252, 0.7582]], "relaxed_in": "r²SCAN", "starting_structure": "a calculated one from the Alexandria database"}, "values": {"filled_shells": {"Ag 4d": {"electrons_per_atom": 9.9, "centre_eV": -4.92, "lower_mark_eV": -6.3, "upper_mark_eV": -3.6}, "Au 5d": {"electrons_per_atom": 9.8, "centre_eV": -4.96, "lower_mark_eV": -6.9, "upper_mark_eV": -3.4}, "Zn 3d": {"electrons_per_atom": 10.0, "centre_eV": -7.83, "lower_mark_eV": -8.2, "upper_mark_eV": -6.8}}, "states_at_the_fermi_level_per_eV_per_atom": 0.24, "mean_states_per_eV_per_atom_in_ranges_from_the_fermi_level": {"−1.5 to 0 eV": 0.26, "−0.3 to 0 eV": 0.23, "0 to 0.3 eV": 0.26, "0 to 1.5 eV": 0.23}, "shares_at_the_fermi_level_percent": {"Au 5d": 9, "Ag 4d": 4, "Zn 3d": 1, "the rest": 86}, "states_at_the_fermi_level_per_eV_per_atom_of_its_element": {"Ag 4d": 0.034, "Au 5d": 0.061, "Zn 3d": 0.005}}, "ground_state": {"method": "r²SCAN", "program": "our DFT code", "energy_above_hull_meV_per_atom": 32, "magnetic_order": "none"}, "notes_on_the_results": {"notes": ["Within 1.5 eV of the Fermi level the density of states, per eV and atom and averaged over about 0.1 eV, is highest (0.28) at −0.70 eV. Within 1.5 eV of the Fermi level it is lowest (0.21) at +1.40 eV.", "The rest of the states lies in shells that aren't named, such as most elements' outer s, or in no orbital, as between the atoms. At the Fermi level it is so large that the named shells are a poor description. Most metals' empty p shells aren't projected on, so their neighbours' counts and shares take in part of that weight."]}, "run_times": {"this_property": ["Our DFT code, r²SCAN single point with density of states (11 atoms, 245 k-points, 1,820-point k-mesh for the density of states): 62 s on 16 vCPUs (AMD EPYC)."]}}